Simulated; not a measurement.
{"title": "Dissociative adsorption, on bare W(110): GaMe₃ dissociates at its bond to Me", "sort": "dissociative adsorption", "process": "Steps of this sort occur in chemical vapour and atomic layer deposition. These molecules and this surface are one of many combinations that were calculated for comparison, and need not be a working process.", "equation": "GaMe₃ → GaMe₂* + Me*", "notation": "A star marks what is bound to the surface. Me is methyl.", "surface": "bare W(110)", "molecules": ["GaMe₃, trimethylgallium (TMGa)"], "series": [{"series": "on several surfaces: GaMe₃ dissociates at its bond to Me", "what_changes": "the surface", "here": "bare W(110)"}, {"series": "on bare W(110): MMe₃ dissociates at its bond to Me", "what_changes": "the central atom M", "here": "Ga"}], "method": {"slab": "The slab was cut from the bulk crystal, with 4 atomic layers. The lowest 2 are held at the bulk's places. The cell has r²SCAN+rVV10's own lattice constants. For this record DFT relaxed all but the 32 held atoms of the slab's 64 (W₆₄), in a periodic cell of 10.95 by 10.95 Å at 109° (1.13 nm²) that is 25 Å high.", "dft": "Plane-wave PAW DFT in our DFT code, with a cutoff of 510 eV (around which the plane waves fade out), a 3×3 mesh of k-points centred on Γ, Gaussian smearing of 0.2 eV and a dipole correction. Each gas is one molecule in a box, at the same cutoff. Structures were converged on r²SCAN+rVV10's own forces, to 0.03 eV/Å unless a doubt says otherwise, by our optimiser, in which a learned potential only chooses the next point. Each energy is then a single point with a search for lower electronic states, magnetic ones included. The values in rev-vdW-DF2 and RPBE are such single points on r²SCAN+rVV10's structures, and not those methods' own minima or saddles. RPBE has no dispersion term, so can put a state that dispersion binds, as it does a large adsorbed molecule, far too high.", "search": "Paths were searched with the potential PET-MAD (PET-MAD-S 1.6, learned from r²SCAN without spin), with D3(BJ) added. From 6 choices of reacting atoms it relaxed 224 poses with the bonds half made, tried to climb from 34 of them to saddles, and drove the bonds from 20 other starts, and found 13 paths, repeats included. The choices were of these sorts: over one W atom; with the molecule's Ga brought to a W atom bonded to ten W, and its C to a W atom bonded to ten W. A second learned potential made 156 further searches for saddles and relaxed 200 poses of the adsorbed gas. One of the lowest paths was then tried in DFT. A lower path, or another reaction altogether, may exist. Any barrier between the gas and the path's start wasn't searched for in DFT.", "zero_point_terms": "They are harmonic, from the vibrations of 15 atoms at and around the reacting bonds, with all the others held. Each is for r²SCAN+rVV10's own states, and needn't suit a method whose value is between others."}, "known_errors": ["This sort of step missed our check against measurements. Against 10 barriers from the gas to the dissociation of H₂, CH₄ and NH₃ on elemental metals, derived from experiments, r²SCAN+rVV10 was off by 0.34 eV on average (55% of their mean size), and too low in 9. Of 24 differences over 0.3 eV between those cases, r²SCAN+rVV10 had the right sign in 24, and was off by 0.26 eV (35%) on average. Most of the references are for a rigid face, where ours relaxes. That of H₂ on Ru is on the way in from the gas, where ours is a later saddle. No precursor was checked.", "In 97 random steps of this kind, searched with one potential, a second search with twice the tries found a path more than 0.1 eV lower, or one with no barrier, in 16, where barriers averaged 0.9 eV. Three slower ones hadn't ended, and neither search can find a mechanism that wasn't among its routes.", "On our structures, mostly of non-metals, VASP's single points repeated 133 of r²SCAN+rVV10's barriers to 0.008 eV on average (1% of their mean size), and 159 reaction energies to 0.012 eV (1%). A finer k-mesh moved such values by under 0.01 eV on average (under 1%), and by 0.17 eV at most.", "Energies are electronic ones, extrapolated to no smearing, with no zero-point, thermal or entropy terms and no spin–orbit coupling. They hold for this slab and coverage, and the slab's size wasn't varied for this case."], "reacting_bonds": {"site_and_mechanism": "with the molecule's Ga brought to a W atom bonded to ten W, and its C to a W atom bonded to ten W", "bonds_to_break": ["Ga65–C70"], "pairs_that_the_search_drew_together": ["Ga65–W52", "C70–W53"]}, "outcome": "No barrier was found along this path. DFT followed it downhill to the reacted state. It starts 0.55 eV below the reactants apart, with the gas's nearest atom 3.6 Å from one of the surface's. The gas can also stay whole, as the adsorbed complex, and the barrier from that is unknown.", "values": [{"quantity": "barrier from the path's start to its end", "definition": "No saddle was found, in r²SCAN+rVV10. The other methods didn't test that.", "eV": {"r²SCAN+rVV10": 0.0}}, {"quantity": "adsorption energy", "definition": "The energy of the adsorbed complex less that of the reactants apart. It's negative where the gas binds, before it reacts. Only places near the reacting sites were searched.", "eV": {"r²SCAN+rVV10": -2.04, "rev-vdW-DF2": -1.65, "RPBE": -0.36}, "agreement": "The slab's 2 methods with dispersion agree on the sign, and span 0.39 eV, or 19% of r²SCAN+rVV10's value. RPBE, without dispersion, has the same sign as r²SCAN+rVV10.", "zero_point_term_to_add_eV": {"r²SCAN+rVV10": -0.01}}, {"quantity": "reaction energy", "definition": "The energy of the path's end less that of the reactants apart. It's negative where the step releases energy. The product is the minimum in which this path ends, and may not be the lowest.", "eV": {"r²SCAN+rVV10": -3.05, "rev-vdW-DF2": -2.6, "RPBE": -1.23}, "agreement": "The slab's 2 methods with dispersion agree on the sign, and span 0.45 eV, or 15% of r²SCAN+rVV10's value. RPBE, without dispersion, has the same sign as r²SCAN+rVV10.", "zero_point_term_to_add_eV": {"r²SCAN+rVV10": -0.04}}, {"quantity": "reaction energy to the lowest product found", "definition": "The same equation's energy, to the lowest product of a separate search over sites and conformers, which a learned potential proposed and DFT relaxed. No path to that product was calculated. This case's series take this value. Its route or site, before it relaxed: with the molecule's Ga brought to a W atom bonded to ten W, and its C to a W atom bonded to ten W. In it Ga65 is bonded to C66, C74, W64, W49, W61 and W52; C70 is bonded to H72, H71, H73, W53, W56 and W57.", "eV": {"r²SCAN+rVV10": -3.15, "rev-vdW-DF2": -2.68, "RPBE": -1.38}, "agreement": "The slab's 2 methods with dispersion agree on the sign, and span 0.47 eV, or 15% of r²SCAN+rVV10's value. RPBE, without dispersion, has the same sign as r²SCAN+rVV10."}], "states": {"about": "All of these are r²SCAN+rVV10's, unless a key names another method. An atom's number is its place in the cell, and a bonded neighbour is any atom within about 1.3 times the sum of the covalent radii, which at a saddle can be a mere contact. Energies count from the surface before the step, with any arriving gas far away. Where a molecule has no bound empty level, its LUMO is a state of its box. A d band's centre is taken from 10 eV below the Fermi level to 5 eV above. The dipole is the whole cell's, and is positive where its positive end is on top.", "in_order": [{"state": "the surface before the step", "is": "a minimum", "bonded_neighbours_Å": {"W52": "10 W at 2.68 to 3.16", "W53": "10 W at 2.68 to 3.16"}, "bader_charges_e": {"W52": -0.06, "W53": -0.06}, "work_function_eV": 4.99, "d_band_centres_from_the_fermi_level_eV": {"W52": -0.2, "W53": -0.2}, "dipole_e_Å": 0.06}, {"state": "the arriving gas", "is": "a molecule of GaC₃H₉", "lengths_Å": {"Ga65–C70": 1.96}, "bonded_neighbours_Å": {"Ga65": "C66 1.96, C70 1.96, C74 1.96", "C70": "H73 1.09, H72 1.09, H71 1.09, Ga65 1.96"}, "bader_charges_e": {"Ga65": 1.31, "C70": -0.41}, "homo_lumo_gap_eV": {"r²SCAN+rVV10": 5.43}}, {"state": "the adsorbed complex", "is": "a minimum off the path, the lowest that was found with the gas whole, which may lie at another site", "energy_eV": -2.04, "lengths_Å": {"Ga65–C70": 2.12, "Ga65–W63": 2.73, "Ga65–W52": 2.73}, "bonded_neighbours_Å": {"W52": "10 W at 2.65 to 3.27, Ga65 2.73", "W63": "C74 2.53, Ga65 2.73, 10 W at 2.74 to 3.27", "Ga65": "C66 1.98, C74 2.06, C70 2.12, W63 2.73, W52 2.73, W51 2.75", "C70": "H71 1.09, H73 1.09, H72 1.13, Ga65 2.12, W51 2.38"}, "bader_charges_e": {"W52": -0.04, "W63": 0.18, "Ga65": 0.84, "C70": -0.52, "sum over the atoms from the gas": -0.47}, "work_function_eV": 4.39, "dipole_e_Å": 0.43, "other_bonds_since_the_reactants": "W51–Ga65, W51–C70, W51–H72, W63–Ga65 and W63–C74 formed"}, {"state": "the path's start", "is": "no minimum, but the point from which DFT's free relaxation began, as the potential's search placed it", "energy_eV": -0.55, "lengths_Å": {"Ga65–C70": 1.97, "Ga65–W52": 4.09, "C70–W53": 3.98}}, {"state": "the path's end", "is": "a minimum", "energy_eV": -3.05, "lengths_Å": {"Ga65–C70": 4.78, "Ga65–W52": 2.78, "C70–W53": 2.28}, "bonded_neighbours_Å": {"W52": "H76 2.11, C74 2.30, 10 W at 2.76 to 3.26, Ga65 2.78", "W53": "C70 2.28, 10 W at 2.68 to 3.21", "Ga65": "C66 1.96, C74 2.22, W56 2.64, W51 2.70, W52 2.78, W55 3.08", "C70": "H73 1.12, H72 1.12, H71 1.12, W53 2.28, W49 2.42, W54 2.42"}, "bader_charges_e": {"W52": 0.3, "W53": 0.19, "Ga65": 0.54, "C70": -0.6, "sum over the atoms from the gas": -0.83}, "work_function_eV": 4.3, "dipole_e_Å": 0.48, "other_bonds_since_the_reactants": "W49–C70, W51–Ga65, W52–C74, W52–H76, W54–C70, W55–Ga65 and W56–Ga65 formed"}]}, "structures": {"about": "Positions in Å of the reacting groups and the atoms that hold them, with the vacuum along +z. The slab is periodic in its plane, so two bonded atoms may be printed a cell apart. The minima and saddles are r²SCAN+rVV10's.", "the path's start": "W49 3.65 5.16 12.65; W51 5.48 0.00 12.65; W52 4.56 2.58 12.66; W53 6.39 5.16 12.66; W54 9.13 -2.58 12.65; W55 8.21 0.00 12.65; W56 7.30 2.58 12.66; Ga65 5.26 3.61 16.55; C66 6.52 2.13 16.83; H67 6.25 1.25 16.24; H68 6.45 1.83 17.88; H69 7.56 2.39 16.62; C70 5.89 5.48 16.60; H71 5.95 5.77 17.65; H72 5.19 6.17 16.11; H73 6.88 5.61 16.16; C74 3.33 3.26 16.72; H75 2.72 3.90 16.08; H76 3.07 2.21 16.52; H77 3.05 3.48 17.76", "the path's end": "W49 3.66 5.20 12.66; W51 5.43 -0.07 12.62; W52 4.58 2.54 12.86; W53 6.42 5.17 12.66; W54 9.09 -2.57 12.68; W55 8.18 -0.01 12.69; W56 7.35 2.65 12.60; Ga65 6.33 1.40 14.69; C66 6.87 1.09 16.55; H67 6.11 0.50 17.06; H68 7.00 2.04 17.06; H69 7.82 0.54 16.56; C70 5.17 6.02 14.36; H71 4.20 5.63 14.75; H72 5.23 7.06 14.79; H73 5.97 5.45 14.89; C74 4.48 2.55 15.16; H75 4.94 3.31 15.79; H76 3.60 3.06 14.66; H77 4.03 1.77 15.77"}, "run_times": ["search for the step's paths with the learned potential PET-MAD and D3(BJ) (77 atoms): 3,252 s on 16 vCPUs (AMD EPYC).", "first guesses at the step's saddles with the learned potential PET-MAD and D3(BJ) (77 atoms): 415 s on 16 vCPUs (AMD EPYC).", "searches for saddles and their ends with a learned potential, and not DFT, 3 runs (77 atoms): 28 to 131 s each on one shared H100.", "turning groups about their bonds, with no energies: 3 s on 4 vCPUs (AMD EPYC).", "relaxations with a learned potential, and not DFT, 2 runs (77 atoms): 40 to 45 s each on one shared H100.", "checks of the proposed structures with the learned potential PET-MAD and D3(BJ), 2 runs (77 atoms): 12 to 117 s each on 8 vCPUs (AMD EPYC).", "r²SCAN+rVV10 relaxation in our DFT code, with the learned potential PET-MAD choosing the steps, 8 runs (64 to 77 atoms): 88 to 414 s each on 16 vCPUs (AMD EPYC, Intel Xeon).", "r²SCAN+rVV10 single point in our DFT code, with a search for lower electronic states, 10 runs (64 to 77 atoms): 454 to 2,250 s each on 16 vCPUs (AMD EPYC, Intel Xeon, Intel Xeon Platinum 8488C).", "r²SCAN+rVV10 relaxation of a molecule in our DFT code, with the learned potential PET-MAD choosing the steps (13 atoms): 26 s on 8 vCPUs (AMD EPYC).", "r²SCAN+rVV10 single point of a molecule in our DFT code, with a search for lower electronic states (13 atoms): 27 s on 8 vCPUs (AMD EPYC).", "r²SCAN+rVV10 search for saddles and their ends in our DFT code, with the learned potential PET-MAD choosing the steps (77 atoms): 2,371 s on 16 vCPUs (Intel Xeon).", "search for the lowest product with the learned potential PET-MAD and D3(BJ) (77 atoms): 226 s on 16 vCPUs (Intel Xeon).", "rev-vdW-DF2 single point in our DFT code, with a search for lower electronic states, 2 runs (64 to 77 atoms): 357 to 1,008 s each on 16 vCPUs (AMD EPYC, Intel Xeon).", "RPBE single point in our DFT code, with a search for lower electronic states, 2 runs (64 to 77 atoms): 319 to 827 s each on 16 vCPUs (AMD EPYC, Intel Xeon).", "rev-vdW-DF2 single point of a molecule in our DFT code, with a search for lower electronic states (13 atoms): 32 s on 8 vCPUs (Intel Xeon).", "RPBE single point of a molecule in our DFT code, with a search for lower electronic states (13 atoms): 15 s on 8 vCPUs (AMD EPYC).", "rev-vdW-DF2 single points on 2 structures in our DFT code, with a search for lower electronic states (77 atoms): 498 s on 16 vCPUs (AMD EPYC).", "RPBE single points on 2 structures in our DFT code, with a search for lower electronic states (77 atoms): 2,034 s on 16 vCPUs (Intel Xeon).", "r²SCAN+rVV10 force constants by finite differences in our DFT code, 3 runs (64 to 77 atoms): 504 to 4,458 s each on 16 vCPUs (AMD EPYC, Intel Xeon).", "r²SCAN+rVV10 force constants by finite differences in our DFT code (13 atoms): 409 s on 8 vCPUs (Intel Xeon)."]}